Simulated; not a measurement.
{"formula": "Cr2NiPt5", "space_group": "Pbam", "property": "plasma frequency and Fermi velocity", "method": {"name": "r²SCAN", "program": "The DFT code and BoltzTraP2 26.3.1", "known_error": "In our tests on 28 metals, its plasma frequencies missed the measured ones by 13% in the median and were mostly too high, most of all in the magnets Fe and FeSn, at 1.7 and 2.6 times the measured."}, "notes": ["BoltzTraP2 interpolated the bands from 7344 irreducible k-points. The sums over the Fermi surface are at 300 K, without spin–orbit coupling. The plasma frequency is Drude's, unscreened. All electrons are taken to have one mean free path λ, which isn't calculated. Correlations that make electrons heavier are left out.", "These are the figures of the magnetic order that is given, and can change much with that order.", "The remaining notes are on the crystal's structure and ground state.", "r²SCAN puts the magnetic metals Cr, Fe and Co too low in energy beside many of their compounds, so one that has been made can seem unstable, most of all where that element is among its competing phases.", "r²SCAN can give a metal moments that are too large, or that the real one lacks, and can choose the wrong order."], "structure": {"cell": {"a": 5.443, "b": 10.837, "c": 3.884}, "sites": [["Cr", "4g", 0.2369, 0.3724, 0], ["Ni", "2b", 0, 0, 0.5], ["Pt", "2d", 0, 0.5, 0.5], ["Pt", "4g", 0.2325, 0.1174, 0], ["Pt", "4h", 0.0204, 0.7572, 0.5]], "relaxed_in": "r²SCAN", "starting_structure": "a guess, made by putting other elements into another crystal's structure, and relaxing or resizing it with learned potentials"}, "values": {"plasma_frequency_eV": 3.68, "rms_fermi_velocity_1e5_m_per_s": 3.1, "resistivity_times_mean_free_path_1e-16_ohm_m2": 13.1, "lowest_plasma_frequency_eV": 3.4, "highest_plasma_frequency_eV": 3.82, "resistivity_times_mean_free_path_along_best_axis_1e-16_ohm_m2": 11.9, "resistivity_times_mean_free_path_along_worst_axis_1e-16_ohm_m2": 14.4, "spin_polarisation_of_current_percent": 29}, "ground_state": {"method": "r²SCAN", "program": "dft", "energy_above_hull_meV_per_atom": 28, "magnetic_order": "ferrimagnetic"}, "notes_on_the_results": {"notes": ["The plasma frequency is 3.82 eV along a, 3.80 along c and 3.40 along b, with a root mean square of 3.68.", "The resistivity times λ is 11.9 × 10⁻¹⁶ Ω m² along c, 13.4 along a and 14.4 along b, with a harmonic mean of 13.1.", "The mean plasma frequency is 2.95 eV for the majority spin and 2.20 eV for the minority spin, which add in squares. In these sums the two spins have 0.65 and 0.12 states per eV and atom, with root-mean-square velocities of 2.70 and 4.73 × 10⁵ m/s. With one relaxation time, the current's spin polarisation is 29%, in favour of the majority spin."]}, "run_times": {"this_property": ["r²SCAN single point with band energies, 55 runs (16 atoms, 448 k-points, spin-polarised): from 45 s (bands at 272 k-points) to 92 s (bands at 165 k-points) on 16 vCPUs, summing to 55 min.", "BoltzTraP2, band interpolation and Boltzmann transport, 5 runs (16 atoms): from 6 s (28 bands, 70 irreducible k-points) to 76 s (32 bands, 2,736 irreducible k-points) on 4 vCPUs (AMD EPYC), summing to 1.9 min.", "BoltzTraP2, band interpolation and Boltzmann transport (16 atoms, 32 bands, 7,344 irreducible k-points): 3.2 min on 32 vCPUs (Intel Xeon).", "Together these used 16 vCPU-hours."]}}